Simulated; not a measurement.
{"formula": "ScZrCoRu", "space_group": "P4mm", "property": "electric field gradients and quadrupole couplings", "method": {"name": "r²SCAN", "program": "dft", "known_error": "In our tests on 74 crystals, none a known magnet or with a U, 83 quadrupole couplings lay typically 10% from the measured ones, but small ones can be far off, and in four salts with nearly degenerate d orbitals Fe's Mössbauer splittings were mostly 1.6 to 3 times too large."}, "notes": ["The gradients are for atoms at rest. Vzz is the tensor's principal value of largest size. A coupling is the size of eQVzz/h, for the isotope's tabulated quadrupole moment Q (Stone, IAEA, INDC(NDS)-0833, 2021).", "The gradients are those of the magnetic state, whose order, uneven filling of the orbitals or slight distortion can give a site a gradient or an asymmetry that the structure's symmetry forbids. Where it makes a site's atoms differ, the largest is given. An NQR line leaves out the hyperfine field of that order, which would split it.", "The remaining notes are on the crystal's structure and ground state.", "r²SCAN puts the magnetic metals Cr, Fe and Co too low in energy beside many of their compounds, so one that has been made can seem unstable, most of all where that element is among its competing phases.", "r²SCAN can give a metal moments that are too large, or that the real one lacks, and can choose the wrong order."], "caution": "Some of these results are doubtful; see the notes after them.", "values": {"sites": {"Sc": {"Vzz_1e21_V_per_m2": 0.01}, "Zr": {"Vzz_1e21_V_per_m2": 1.19, "asymmetry": 0.0, "isotope": "91Zr", "quadrupole_coupling_size_MHz": 5.08, "highest_NQR_line_MHz": 1.52}, "Co": {"Vzz_1e21_V_per_m2": -1.65, "asymmetry": 0.0, "isotope": "59Co", "quadrupole_coupling_size_MHz": 16.7, "highest_NQR_line_MHz": 3.58}, "Ru": {"Vzz_1e21_V_per_m2": 1.69, "asymmetry": 0.0, "isotope": "101Ru", "quadrupole_coupling_size_MHz": 18.8, "highest_NQR_line_MHz": 5.64}}}, "structure": {"cell": {"a": 3.21, "c": 6.405}, "sites": [["Sc", "1a", 0, 0, 0], ["Zr", "1a", 0, 0, 0.497], ["Co", "1b", 0.5, 0.5, 0.2531], ["Ru", "1b", 0.5, 0.5, 0.7443]], "relaxed_in": "r²SCAN", "starting_structure": "a calculated one from the Alexandria database"}, "ground_state": {"method": "r²SCAN", "program": "dft", "energy_above_hull_meV_per_atom": 13, "magnetic_order": "ferromagnetic"}, "notes_on_the_results": {"notes": ["At Zr, Co and Ru, a coarser mesh of k-points may change the gradient by up to a quarter, or by 0.04 × 10²¹ V/m² where it is small.", "At Sc the asymmetry comes out as 0.00, with Vzz along c, and 45Sc's coupling and highest NQR line as 0.071 and 0.015 MHz. Only Vzz is given as a value, and it shows only that the gradient is near zero, since in a metal so small a one may be mostly the k-mesh's noise."]}, "run_times": {"this_property": ["r²SCAN single point with electric field gradients, 2 runs (4 atoms, spin-polarised): 69 s (5,832 k-points) and 2.1 min (15,000 k-points) on 16 vCPUs (AMD EPYC)."]}}